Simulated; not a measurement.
{"formula": "CeMnSi", "space_group": "P4/nmm", "property": "altermagnetism and spin splitting", "method": {"name": "r²SCAN", "program": "dft", "known_error": "Its classing of a given order agreed with a second analysis for all 137 antiferromagnets in our tests, so it is as sure as the calculated order and structure."}, "notes": ["These values belong to the calculated collinear order, which may well not be the real one, and another order would have others.", "In the calculated order, Mn spins are opposed in all of the Mn–Mn pairs at 2.93 Å and in none at 4.14 Å. In the calculated order, Ce spins are parallel out to 4.14 Å, and opposed in all of the Ce–Ce pairs at 5.77 Å and in none at 5.86 Å. The real crystal's pattern can be another.", "The remaining notes are on the crystal's structure and ground state.", "r²SCAN leaves the 4f electron of trivalent Ce at the Fermi level, which can make an insulator a metal. A partly filled 4f shell has several states in r²SCAN, and a calculation can end in one that is up to 0.1 eV per atom above the lowest.", "r²SCAN can give a metal moments that are too large, or that the real one lacks, and can choose the wrong order.", "r²SCAN's large moments on Mn made several metals' volumes over 5% too large in our tests."], "caution": "The crystal's structure or ground state is in some doubt; see the notes after the results.", "values": {"is_altermagnet": false, "largest_spin_moment_within_a_sphere_μB": 3.6}, "structure": {"origin_choice": 2, "cell": {"a": 4.144, "c": 7.336}, "sites": [["Ce", "2c", 0.25, 0.25, 0.3386], ["Mn", "2a", 0.75, 0.25, 0], ["Si", "2c", 0.25, 0.25, 0.7962]], "relaxed_in": "r²SCAN", "starting_structure": "a calculated one from the Materials Project"}, "ground_state": {"method": "r²SCAN", "program": "dft", "energy_above_hull_meV_per_atom": 0, "magnetic_order": "antiferromagnetic"}, "notes_on_the_results": {"notes": ["It isn't an altermagnet, since a translation takes one spin's atoms to the other's, which makes the two spins' bands the same at every k-point. None of the orders that were searched is one.", "The remaining notes are on the crystal's structure and ground state.", "Learned potentials relaxed some other structures of this formula and put them higher, and DFT didn't calculate them, so one may still be lower.", "In its magnetic order, a distortion strains the crystal by up to 0.8% and shifts atoms by up to 0.03 Å, which is averaged out in the structure that is given."]}}